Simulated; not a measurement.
{"defect": "a dangling bond on Si, backed by three Si", "passivant": "As in place of the Si", "place": "0.8 Å into the Si₀.₇₅Ge₀.₂₅ from interface 2, strained Si₀.₇₅Ge₀.₂₅(001) under SiO₂", "stack": "SiO₂ on strained Si₀.₇₅Ge₀.₂₅(001)", "series": ["one dangling bond's passivants (at H110, a dangling bond on Si, backed by three Si) in a stack of SiO₂ on strained Si₀.₇₅Ge₀.₂₅(001), by the passivant", "As in place of the Si on the dangling bonds in a stack of SiO₂ on strained Si₀.₇₅Ge₀.₂₅(001)", "As in place of the X (X is the site's own atom), at the dangling bond that H110 leaves in a stack of SiO₂ on Si(001) (model 3), and in stacks of the same bonding, by the channel's share of Ge"], "model": "The clean cell has 208 atoms and is 10.9 × 10.9 Å in the plane. It repeats 18 Å of Si₀.₇₅Ge₀.₂₅ and 12 Å of amorphous SiO₂, with no vacuum. In the plane the Si₀.₇₅Ge₀.₂₅ has r²SCAN's lattice constant of Si (a = 5.444 Å). The alloy is ordered, but its atoms that bond to the film's anions are all Si, and so are those that bear H. Its band edges are those of a 16-atom cell of another order, which in r²SCAN lay within 0.06 eV (about 10% of the gap) of the mean of six random 64-atom ones. The film is one small, fully bonded network of about 2.2 g/cm³, which stands in for the glass. The channel's atoms with one, two and three bonds to O number 2, 5 and 2 at interface 1, and 2, 5 and 0 at interface 2. The cell has the bonds of a model of SiO₂ on Si(001). That is one of 48 networks that were annealed by switching bonds under a model of springs, with six H atoms on chosen sorts of site. The learned potential PET-MAD relaxed the lowest, and r²SCAN chose among eight for a low energy, a clean gap, a small field in the channel and a usual density. The cell was aged until 47 anneals and pushes with PET-MAD proposed nothing that r²SCAN put 0.01 eV lower. r²SCAN then relaxed its atoms and its period. A real interface has many local structures, and this is only one. The disorder of so small a cell leaves a built-in field of about 0.5 V/nm in the film, in HSE06, which shifts its levels with depth. The alloy's order has two planes of pure Si and two of half Ge in turn, which a trend with depth will follow. The three planes beside interface 2 have no Ge.", "method": "Plane-wave PAW DFT in our DFT code, with waves that fade out about a cutoff of 510 eV and end at 561, the one k-point (¼, ¼, ¼) and 0.01 eV of Gaussian smearing. The meta-GGA r²SCAN and the screened hybrid HSE06 each relaxed all the atoms, at a fixed lattice. The learned potential PET-MAD, which knows no charge, relaxed 12 starts of the bare defect and 15 with the passivant, and proposed their forms. Rough neutral single points, and then the relaxed states' orbitals, suggested which charges could be stable with the Fermi level between about -1.6 and 2.5 eV on HSE06's scale below. No charge past ±4 was tried, nor past ±2 in a cell that differs from the clean one only by an O atom or an added H. r²SCAN relaxed the likeliest forms, and any that were built by rule, with the charge +1, 0 or −1 when bare and +2, +1, 0, −1 or −2 with the passivant. HSE06 relaxed the lowest of them, and further starts. Each charge's lowest state was then solved again with a free spin and a search for lower electronic states. A charge counts only if it stays at the defect, and its periodic images are removed by this study's own solution of Komsa and Pasquarello's model for layered dielectrics. The single points are only of the charges that HSE06 holds. So small a cell can't show a shallow level. A layer's band edges are calculated apart, in the same functional on a k-mesh, and lined up by the potential at its inner atoms. They are the bulk material's, and lack a thin layer's confinement, though a monolayer's are those of the lone sheet. A crystal's have r²SCAN's shift from spin–orbit coupling, which nothing else has, and a glass's lie in the tails of its bands. No energy has vibrations or temperature.", "known_errors": "Against 10 measured activation energies of H₂'s reaction with dangling bonds and of the H's loss, with zero-point terms, HSE06 was 0.35 eV off on average (16% of their size). That missed our marks, but beat predicting no change between like cases. The others' mean misses were: HISS 0.36 eV (17%), r²SCAN 0.39 eV (18%). At the Si and Ge of a channel, its barriers counted from H₂ in the gas were on average 0.33 eV too low (21%), and its energies to free an H atom 0.48 eV too high (18%). Some of the measured barriers count from H₂ dissolved in the oxide, which could move that first error by 0.1 eV (6%) either way. Those are all in Si, SiGe, SiC or SiO₂, and no other material's, passivant's or step's energy was checked. r²SCAN's anharmonic X–H stretches were on average 2.6% from 12 measured ones, some of them on free surfaces. That failed our check, as it did no better between like cases than predicting no change. Against 10 measured levels of dangling bonds at Si and SiC under SiO₂, HSE06 was 0.58 eV off on average (28% of the gap). That failed our check, as it did no better between like cases than predicting no change. On Si its +1/0 levels were on average 0.31 eV too low (28%), and its 0/−1 levels 0.13 eV too high (12%). On SiC those of a C adatom over a second-layer C, which may not be the measured centre, were 2.01 eV too high (62%). Against 46 measured levels of main-group defects in bulk crystals, placed in the middle of such stacks' channels, HSE06 gave a value for 43, and was 0.13 eV off on average (7% of the gap). That missed our marks, but beat predicting no change between like cases. Against 24 measured levels of transition metals placed likewise, HSE06 was 0.18 eV off on average (13% of the gap). That passed our check. Against 9 measured levels in insulators, which are less surely assigned, HSE06 gave a value for 7, and was 0.54 eV off on average (8% of the insulator's calculated gap), mostly too low. That missed our marks, but beat predicting no change between like cases. Against 36 measured valence offsets at insulators, HSE06 was 0.73 eV off on average (36% of their size), mostly too low. That missed our marks, but beat predicting no change between like cases. HSE06's isotropic hyperfine couplings were a median of 22% from 9 measured ones. That missed our marks, but beat predicting no change between like cases. A 4×4 k-mesh moved r²SCAN's formation energies of seven defects by up to 0.03 eV (about 1%) in a stack on Si that is 12 Å wide, and a Si vacancy's by 0.18 eV (about 5%) in one of 11 Å. The search for forms had one round unless the method says two, and it can miss a lower one, above all in a glass. After one round, a harder search put some charge over 0.1 eV lower in r²SCAN in 18 of 70 random defects, by 0.55 eV on average (19% of those formation energies) and up to 1.3. After two, a third round did so in 8 of 50 others, by 0.47 eV on average (23% of those formation energies) and up to 1.0. A state with fewer than two unpaired electrons had our DFT code's light search for lower electronic states, and its standard one lowered none of 180 such states. In 139 defects, VASP's r²SCAN levels on the same structures differed by 0.02 eV on average (0.8% of the first layer's HSE06 gap). In 73 cases drawn at random, a wider search from another seed found a passivated form over 0.1 eV lower in r²SCAN for 21, by up to 3.44 eV (74% of its binding energy). In 69 cases, VASP's r²SCAN binding energy on the same structures differed by 0.03 eV on average (0.5%).", "notes": ["Bare: At a level outside the gap of Si₀.₇₅Ge₀.₂₅, one of the two charges would in time give its carrier to those bands. It stays at the defect here, since this thin cell's gap is wider or its own atoms hold it.", "With the passivant: Other charges were tried only in r²SCAN, which gave none that HSE06 took up. This cell can't show a shallow level."], "conventions": "Edges, levels and orbitals count from each functional's own valence edge of Si₀.₇₅Ge₀.₂₅, where that layer comes nearest to the bare defect. A built-in field makes that edge vary with depth, which moves any energy that changes the charge. A binding energy is what it takes to remove the passivant, and a reaction energy is negative where passivation gives energy off. A solid element has its r²SCAN structure, with rVV10 for As, a dense k-mesh, and no spin unless it's Cr, Mn, Fe, Co or Ni. An energy at an edge or at mid-gap has the Fermi level there in Si₀.₇₅Ge₀.₂₅, and each defect in its lowest held charge. Atoms keep their numbers in the clean stack, added ones follow those, and z runs across the layers. Each near atom is at its periodic image nearest the defect, so a bond may cross the cell's edge. An IAO charge is an atom's charge in our DFT code's intrinsic atomic orbitals.", "band_edges_eV": {"HSE06": {"Si₀.₇₅Ge₀.₂₅": {"valence": 0.0, "conduction": 0.91}, "amorphous SiO₂": {"valence": -4.39, "conduction": 3.08}}, "HISS": {"Si₀.₇₅Ge₀.₂₅": {"valence": 0.0, "conduction": 1.17}, "amorphous SiO₂": {"valence": -4.91, "conduction": 3.64}}, "TASK": {"Si₀.₇₅Ge₀.₂₅": {"valence": 0.0, "conduction": 0.84}, "amorphous SiO₂": {"valence": -4.13, "conduction": 4.37}}, "r²SCAN": {"Si₀.₇₅Ge₀.₂₅": {"valence": 0.0, "conduction": 0.57}, "amorphous SiO₂": {"valence": -3.77, "conduction": 2.59}}, "G₀W₀ from HSE06, in the bulk crystal, on HSE06's scale, with no like correction to the defect's levels": {"known_error": "G₀W₀'s edges aren't shown to be better than the hybrids'. It has no vertex terms or vibrations, its gap of Si is 1.41 eV, or 26% over the 1.12 measured at room temperature, and a start from r²SCAN made seven crystals' gaps 6 to 15% narrower.", "Si₀.₇₅Ge₀.₂₅": {"valence": -0.55, "conduction": 0.63}}}, "reaction_energy_at_mid-gap_eV": {"exchanging atoms with grey As and Si": {"HSE06": -1.37, "HISS": -1.43, "r²SCAN": -1.34}}, "effect on the gap of Si₀.₇₅Ge₀.₂₅": {"bare, it has a deep level in the gap; with the passivant, it is neutral across the gap": ["HSE06", "HISS", "r²SCAN"]}, "lowest_held_charges_as_the_Fermi_level_rises_through_that_gap": {"bare": {"HSE06": ["0", "−1"], "HISS": ["0", "−1"], "TASK": ["0", "−1"], "r²SCAN": ["0", "−1"]}, "passivated": {"HSE06": ["0"], "HISS": ["0"], "r²SCAN": ["0"]}}, "charge_transition_levels_eV": {"bare": {"+1/0": {"HSE06": -0.31, "HISS": -0.24, "TASK": -0.58}, "0/−1": {"HSE06": 0.68, "HISS": 1.0, "TASK": 0.53, "r²SCAN": 0.44}}, "passivated": "No deep level was found."}, "agreement_of_the_functionals": {"all_give_the_reaction_with_the_elements_one_sign": true, "all_give_one_effect_on_the_gap": true}, "bare_at_mid-gap_in_HSE06": [{"charge": "0", "net_spin_moment_mu_B": 1, "atoms": [{"atom": "Si7", "bonds_angstrom": {"Si15": 2.346, "Si16": 2.351, "Si8": 2.411}, "bond_angles_degrees": [109.3, 109.7, 110.1], "iao_charge": -0.02, "iao_charge_in_the_clean_stack": 0.1}], "largest_move_of_a_host_atom_angstrom": {"within 5 Å": 0.09, "beyond": 0.06}, "hirshfeld_spins": {"Si7": 0.56}, "hyperfine_couplings_MHz": [{"atom": "Si7", "isotope": "Si-29", "isotropic": -278.1, "principal_values": [-415.8, -210.5, -208.0]}, {"atom": "Si23", "isotope": "Si-29", "isotropic": -43.3, "principal_values": [-47.4, -42.2, -40.4]}, {"atom": "Si24", "isotope": "Si-29", "isotropic": -38.6, "principal_values": [-42.5, -37.6, -35.8]}, {"atom": "Si8", "isotope": "Si-29", "isotropic": -15.1, "principal_values": [-25.7, -10.8, -8.6]}], "localised_orbitals": [{"eV": -0.5, "spin": "up", "filling": 1.0, "share_on_the_near_atoms": 0.47, "largest_shares": {"Si7": 0.24}}, {"eV": 0.91, "spin": "down", "filling": 0.0, "share_on_the_near_atoms": 0.67, "largest_shares": {"Si7": 0.34, "Si8": 0.06}}], "included_correction_for_periodic_images_eV": 0.0}], "passivated_in_HSE06": [{"charge": "0", "net_spin_moment_mu_B": 0, "atoms": [{"atom": "As209", "bonds_angstrom": {"Si15": 2.42, "Si16": 2.43, "Si8": 2.459}, "bond_angles_degrees": [100.8, 101.5, 102.1], "iao_charge": -0.16}], "new_bonds_angstrom": {"Si8–As209": 2.46, "Si15–As209": 2.42, "Si16–As209": 2.43}, "largest_move_of_a_host_atom_angstrom": {"within 5 Å": 0.06, "beyond": 0.07}, "included_correction_for_periodic_images_eV": 0.0, "near_atoms_angstrom": {"As209": [0.0, 0.0, 0.0], "Si15": [-1.78, 0.87, 1.39], "Si16": [0.89, -1.74, 1.44], "Si8": [1.7, 1.76, 0.21], "O175": [-2.2, -2.12, -0.86], "O185": [1.94, 2.24, -1.36], "O186": [-0.34, -2.09, -2.72], "Si23": [-0.56, 2.23, 2.86], "Si24": [2.28, -0.5, 2.84], "Si128": [-1.93, -2.03, -2.46], "Si11": [3.56, 0.87, 1.41], "O146": [2.24, -1.45, -2.89], "Si14": [0.86, 3.53, 1.54], "Si4": [-3.46, 1.98, 0.09], "O167": [-2.57, -0.65, -3.02], "Si6": [2.0, -3.51, 0.3], "O161": [-2.83, 2.71, -1.24]}}], "charges_tried_and_not_held_with_the_passivant": {"r²SCAN": {"+2": "a hole lay in the stack's own filled states, wholly or in part", "+1": "a hole lay in the stack's own filled states, wholly or in part", "−1": "an electron lay in the stack's own empty states, wholly or in part", "−2": "an electron lay in the stack's own empty states, wholly or in part"}}, "run_times": ["r²SCAN relaxation in our DFT code, 18 runs (207 to 208 atoms): 37 to 400 s each on 16 vCPUs (AMD EPYC).", "search of the defect's forms with the learned potential PET-MAD, 2 runs (207 atoms): 106 to 161 s each on 16 vCPUs (AMD EPYC).", "r²SCAN single point with a search for lower states in our DFT code, 7 runs (207 to 208 atoms): 78 to 236 s each on 16 vCPUs (AMD EPYC).", "r²SCAN rough single points on the proposed forms in our DFT code, 3 runs (207 atoms): 24 to 84 s each on 16 vCPUs (AMD EPYC).", "HSE06 relaxation in our DFT code, 3 runs (207 to 208 atoms): 174 to 420 s each on 16 vCPUs (AMD EPYC).", "HSE06 single point with a search for lower states in our DFT code, 2 runs (207 to 208 atoms): 30 to 34 s each on one H100.", "HSE06 relaxation in our DFT code (207 atoms): 17 s on one H200.", "HSE06 single point with a search for lower states in our DFT code, 3 runs (207 atoms): 27 to 39 s each on one H200.", "HISS single point with a search for lower states in our DFT code, 4 runs (207 to 208 atoms): 49 to 67 s each on one H200.", "TASK single point with a search for lower states in our DFT code, 4 runs (207 to 208 atoms): 84 to 272 s each on 16 vCPUs (AMD EPYC).", "HSE06 relaxation in our DFT code (207 atoms): 14 s on one H100.", "HISS single point with a search for lower states in our DFT code (207 atoms): 49 s on one H100."]}